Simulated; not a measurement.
{"formula": "La2InGa3", "space_group": "Fmmm", "property": "optical response and colour of a metal", "method": {"name": "r²SCAN", "program": "dft", "known_error": "In our tests on 21 metals, its reflectance near 633 nm missed the measured one by 4 percentage points in the median, but by 19 to 28 in copper, TiN and AuAl₂, and in an earlier test by 38 in VN."}, "notes": ["The spectrum is that of independent particles, without local fields or spin–orbit coupling. The free electrons' damping isn't calculated, but taken as 0.1 eV. The transitions between bands are smeared by 0.1 eV, and their lifetimes, which would smooth peaks and dips, are left out.", "A reflectance is a flat surface's at normal incidence, and the colour is that of its mirror reflection in daylight. They and ε are means over polarisations. The film is free-standing and has that mean ε, and the sunlight is AM1.5G. The sphere is far smaller than the wavelength, and a value for a range is a mean over photon energy. The dip is the lowest clear local minimum from 390 to 750 nm, and its place is only rough.", "r²SCAN misplaces the f levels of La, so the transitions from or to them are unreliable.", "The lowest plasmon is taken as the first energy at which ε₁ rises through zero with an ε₂ under 2, or under 5 if that zero is sharp. The strongest peak of energy loss can lie far higher. Over 8 eV ε₁ often grazes zero, so the plasmon can be many eV wide, and another zero could have counted. Its energy hasn't been tested against measurement."], "structure": {"cell": {"a": 8.832, "b": 9.037, "c": 15.28}, "sites": [["La", "8f", 0.25, 0.25, 0.25], ["La", "8h", 0, 0.2485, 0], ["In", "8i", 0, 0, 0.3337], ["Ga", "8i", 0, 0, 0.1614], ["Ga", "16n", 0.2423, 0, 0.0806]], "relaxed_in": "r²SCAN", "starting_structure": "a calculated one from the Alexandria database"}, "values": {"unscreened_plasma_energy_of_free_electrons_eV": 3.57, "least_unscreened_plasma_energy_over_polarisations_eV": 3.1, "polarisation_of_plasmon_and_onset": "along a", "lowest_plasmon_eV": 12.59, "interband_onset_eV": null, "reflectance_percent": {"450 nm": 48, "550 nm": 44, "633 nm": 44, "650 nm": 45}, "permittivity_at_633_nm": {"ε1": 3.5, "ε2": 14}, "dip_in_reflectance": {"wavelength_nm": 510, "reflectance_percent": 43}, "interband_ε2": {"0.5 eV": 9.2, "0.75 eV": 8.9, "1 eV": 13, "1.25 eV": 23, "1.5 eV": 32, "2 eV": 14, "3 eV": 14, "5 eV": 8.8}, "colour_CIELAB": {"L*": 72, "a*": 2, "b*": -4, "C*": 4}, "sunlight_absorbed_by_an_opaque_piece_percent": 51, "daylight_through_a_10_nm_film_percent": 30, "width_of_hyperbolic_range_eV": 0.0, "absorption_of_a_small_sphere_in_water_um2_per_um3": {"400 to 700 nm": 14, "700 to 1350 nm": 4.8}, "mean_interband_ε2_from_800_to_2500_nm": 17}, "ground_state": {"method": "r²SCAN", "program": "dft", "energy_above_hull_meV_per_atom": 27, "magnetic_order": "none"}, "notes_on_the_results": {"notes": ["The free electrons' plasma energy is 3.57 eV (3.9 along a, 3.1 along b and 3.7 along c). The plasmon is given for light polarised along a, where the crystal conducts best. That polarisation's ε₁ first rises through zero at 0.72 eV, but with an ε₂ of 11 that is too damped to count as a plasmon. The lowest zero that is sharp, or has little loss, is the plasmon at 12.59 eV.", "Up to 8 eV, the mean ε₂ of the transitions between bands has a local peak of 36 at 1.4 eV. For light polarised along a, the ε₂ of the transitions between bands is already over 1 at 0.3 eV, the lowest energy that is looked at, so no onset is given. A clear window, in which it stays under 1 just above the plasmon, is looked for only where the plasmon lies under 5 eV.", "At 633 nm, depending on the polarisation, it reflects 46% along a, 40% along b and 46% along c, a contrast of 6 points.", "The absorption of a small sphere of it in water has no strong, clear peak between 0.5 and 5 eV, but rises to 58 μm² per μm³ by 5 eV. The sphere's plasmon needs ε₁ near −3.5 and a small ε₂.", "From 2.86 eV to 4.56 eV, ε₁ is negative for one polarisation and positive for another, and that is the widest of several such stretches. But to count as hyperbolic it has to be larger in size than ε₂ in both, and no such range is 0.05 eV wide. Within that stretch it comes nearest at 3.72 eV, where ε is −3.0 + 12i along a, 2.6 + 11i along b and −2.9 + 11i along c."]}, "run_times": {"this_property": ["r²SCAN single point with independent-particle optics (12 atoms, 200 k-points, 100-point k-mesh for the optics, 209 bands, k·p interpolation between the k-points): 87 s on 4 vCPUs (AMD EPYC)."]}}